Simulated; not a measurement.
{"formula": "Ca2SiS4", "space_group": "Pnma", "property": "point defect", "of": {"defect": "Pm on Ca's site", "site": ["Ca", "4c", 0.227, 0.25, 0.4828]}, "method": {"name": "HSE06 supercell at one k-point, with the atoms held where r²SCAN left them after a search in PBEsol, and corrected for its size, with the 4f electrons of Pm held in the core, as many as Pm³⁺ has", "program": "VASP 6.6.1, with our DFT code for the band gap and the permittivities, and pydefect 0.10.1 for the correction", "known_error": "This sort of defect wasn't checked systematically, but donors' levels deeper than 0.1 eV were 0.3 eV from measured ones on average, and anion vacancies' 0.5 eV; any level at which the 4f shell of Pm gains or loses an electron is missing, and so is any charge that needs one."}, "notes": ["The 4f electrons of Pm are held in the core, so any band edge, level or trapping that they would bring is left out.", "Only the nearest neighbours are listed, so longer bonds may be left out.", "The remaining notes are on the crystal's structure and ground state.", "The gap in r²SCAN is typically 20 to 30% too narrow, by our tests."], "caution": "Some of these results are doubtful; see the notes after them.", "structure": {"cell": {"a": 13.585, "b": 8.19, "c": 6.218}, "sites": [["Ca", "4a", 0, 0, 0], ["Ca", "4c", 0.227, 0.25, 0.4828], ["Si", "4c", 0.4067, 0.25, 0.9055], ["S", "4c", 0.0532, 0.25, 0.7223], ["S", "4c", 0.4074, 0.25, 0.2455], ["S", "8d", 0.167, 0.5438, 0.2688]], "relaxed_in": "r²SCAN", "starting_structure": "a calculated one from the Materials Project"}, "values": {"host_band_gap_eV": 4.25, "stable_charges": [1, 0], "further_charges_may_be_stable": true, "transition_levels": [{"charges": "+1/0", "above_valence_band_eV": 3.59, "below_conduction_band_eV": 0.66}]}, "ground_state": {"method": "r²SCAN", "program": "our DFT code", "energy_above_hull_meV_per_atom": 0, "magnetic_order": "none"}, "notes_on_the_results": {"notes": ["Charges from +1 to −3 were calculated, in a supercell of 56 atoms whose images lie 10.3 Å apart. There, at one mean-value k-point, away from Γ, VASP relaxed 22 defect structures with PBEsol, and then, with r²SCAN, the best at each charge that the defect held. A relaxation stops, often at its first step in the second functional, once it is predicted to gain under 4 meV more in the first or 8 meV in the second, and that gain is counted. One that runs out of steps may have up to 50 meV left. The size correction (after Kumagai and Oba) uses a static permittivity of 7.5 to 8.0 by axis. Of two sites it is on the one that is lowest at a charge of +1, by 0.08 eV in PBEsol. Its other charges were started only there, and on another site its levels may differ.", "VASP then ran HSE06 on four of the defect's structures and on the perfect cell, with the atoms held. Those are the states that were stable in r²SCAN or might become so, and the hybrid hasn't tested any other charge. The valence-band top is the perfect cell's highest level, moved by r²SCAN's step from its k-point to the true top, and the gap of 4.3 eV is HSE06's by our DFT code.", "As the Fermi level rises through the gap, the defect's charge goes from +1 to 0. (+1/0) lies 3.59 eV above the valence-band top and 0.66 eV below the conduction-band bottom. No negative state was found to be stable in the gap (but no starting structure put a second electron into the first one's distortion).", "Counting from the valence-band top, the study from r²SCAN's energies, in the same gap, has (+1/0) at 3.37 eV. That study's energy at a charge of 0 isn't plain r²SCAN's, whose self-interaction tends to spread a carrier. The trapped electron's energy is taken from its orbital, as calculated in the same structure without that carrier.", "At a charge of +1, it has 6 S at 2.79 to 2.85 Å, where Ca had 6 S at 2.79 to 2.87 Å. At a charge of 0, with one unpaired electron and 76% of the atoms' spin on one Pm, it has 6 S at 2.83 to 2.91 Å, where Ca had 6 S at 2.79 to 2.87 Å.", "With self-interaction taken out, the study in r²SCAN traps an electron 0.88 eV from the conduction-band bottom, at a charge of 0. Methods can differ by half an eV or more on such a carrier, even on one structure.", "HSE06 often makes so wide a gap too narrow, by a few tenths of an eV or, in the widest, by over 2 eV, so levels may lie further from one edge or both than is given, and one just inside the true gap may be missed.", "The remaining notes are on the crystal's structure and ground state.", "Learned potentials relaxed some other structures of this formula and put them higher, and DFT didn't calculate them, so one may still be lower."]}, "run_times": {"this_property": ["Our DFT code, r²SCAN single point (28 atoms, 18 k-points): 15 s on 4 vCPUs (Intel Xeon 6975P-C).", "Our DFT code, HSE06 single point with band energies (28 atoms, 8 k-points, bands at 1 k-point): 2.2 min on 16 vCPUs (AMD EPYC).", "Our DFT code, r²SCAN single point with band energies (28 atoms, 32 k-points, bands at 4 k-points): 11 s on 16 vCPUs (AMD EPYC).", "Our DFT code, r²SCAN DFPT Γ-point phonons, permittivity and Born charges with their ground state (28 atoms, 18 k-points, further k-points of its own for the field's response): 91 s on 16 vCPUs (AMD EPYC).", "pydefect, finite-size charge corrections, 33 runs: 2 to 3 s each on 4 vCPUs, summing to 72 s.", "Its runs, timed or not, include those on the perfect crystal, and the semilocal search for the defect's structures."]}}